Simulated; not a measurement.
{"material": "amorphous Ta₀.₉Al₀.₁O₂.₀₆N₀.₂₃ on 4H-SiC", "family": "amorphous insulators on GaN and silicon carbide", "design": {"channel": "4H-SiC", "host": "Ta", "guest": "Al", "share": 0.1, "nitrogen": 0.1}, "what": "one cell of amorphous Ta₀.₉Al₀.₁O₂.₀₆N₀.₂₃", "formula": "Al3Ta28N7O64", "method": "Quenched from the melt with the learned potential PET-MAD, which also gave the vibrations, and relaxed with its cell in r²SCAN (our DFT code). The gap with vibrations is from one snapshot, so its difference from the gap at rest is noisy. A gap is at Γ. It passes over one filled level for every 20 anions, and up to as many empty ones that are spread over fewer than ten atoms. The optical permittivity is from r²SCAN in VASP.", "check_against_measurements": {"summary": "Barriers for holes were compared with 18 photoemission values from three groups, mostly of simple oxides on GaN. A change of insulator within one group's values was 0.63 eV off, against 1.03 eV for predicting no change, but among the metal oxides alone it was hardly better than predicting no change. Barriers for electrons failed the same check (1.6 eV off, no better than no change), and oxynitrides, the interface's own dipole and the other properties are unchecked.", "properties": {"barrier for holes": {"bar": "missed, with an error in a change of 0.63 eV, where 0.5 was allowed and predicting no change gives 1.03", "least_change_taken_as_resolved": "0.65 eV"}}, "failed": {"barrier for electrons": "an error in a change of 1.63 eV, against a bar of 0.50 and 1.60 for predicting no change"}}, "known_limit": "Against 12 measured cases on GaN and SiC, ten of this method's conduction edges were within about 0.8 eV, as often high as low. MgO's was about 3 eV too low, and that of an oxide of Al and Ti 1.5 eV too high. So a change in the barrier for electrons between insulators was no better than predicting none.", "caveats": ["By our own rule, a cell is partly crystallised if its cations' strongest Bragg peak is over half a perfect crystal's. Glassy ones have 0.15 to 0.4 of it, and some lie between.", "The hybrid's gaps of these glasses can miss those of real films by about 2 eV either way. Silica's is 9.9 eV against a measured 8.9 (Afanas'ev and Stesmans, 2000), and MgO's barriers on GaN are 2.3 eV for holes and 0.1 for electrons, against a measured 1.2 and 2.8 (Supardan and colleagues, 2019)."], "quench_ps": 13.8, "partly_crystallised": false, "density_g_cm3": 7.201, "optical_permittivity_zz": 4.341, "gap_ev": {"r2scan": 3.57, "hse06": 4.478, "dielectric_dependent_pbe0": 5.072, "dielectric_dependent_pbe0_with_vibrations": 4.925}, "cations": {"Al": {"anions_around": 4.333, "median_bond_angstrom": 1.798}, "Ta": {"anions_around": 5.464, "median_bond_angstrom": 1.948}}, "largest_force_left_ev_angstrom": 0.032, "structure_from_learned_potential": {"lattice_angstrom": [[11.46, 0.0, 0.0], [0.0, 11.46, 0.0], [0.0, 0.0, 11.46]], "sites_fractional": [["O", 0.2657, 0.7596, 0.9975], ["O", 0.2917, 0.1428, 0.8471], ["O", 0.1356, 0.8602, 0.3459], ["O", 0.019, 0.0712, 0.2742], ["Ta", 0.4035, 0.4283, 0.8784], ["Ta", 0.5443, 0.9011, 0.3546], ["N", 0.1714, 0.7308, 0.5182], ["Ta", 0.6019, 0.0147, 0.6458], ["O", 0.8674, 0.3783, 0.811], ["O", 0.6236, 0.4881, 0.2387], ["Ta", 0.6878, 0.1923, 0.0699], ["O", 0.7012, 0.604, 0.8707], ["O", 0.21, 0.2908, 0.3396], ["O", 0.0801, 0.0437, 0.6028], ["O", 0.7216, 0.6862, 0.1631], ["Ta", 0.5633, 0.6783, 0.7943], ["Ta", 0.2994, 0.6359, 0.0944], ["Ta", 0.8439, 0.0233, 0.3017], ["N", 0.2426, 0.2492, 0.0682], ["Ta", 0.5689, 0.9279, 0.9189], ["O", 0.4998, 0.5226, 0.7802], ["O", 0.2114, 0.9724, 0.1166], ["O", 0.2702, 0.5593, 0.3933], ["Al", 0.4398, 0.1319, 0.9038], ["O", 0.0403, 0.5009, 0.535], ["O", 0.7525, 0.9665, 0.618], ["O", 0.4051, 0.7069, 0.5081], ["O", 0.7292, 0.9274, 0.9731], ["N", 0.5513, 0.7635, 0.9651], ["N", 0.2463, 0.3953, 0.8473], ["O", 0.5172, 0.4866, 0.4413], ["N", 0.7886, 0.095, 0.1599], ["O", 0.5565, 0.9031, 0.1806], ["Ta", 0.5579, 0.6354, 0.4822], ["N", 0.9792, 0.841, 0.9923], ["O", 0.9315, 0.716, 0.5845], ["O", 0.0134, 0.3015, 0.9613], ["O", 0.8751, 0.1636, 0.6852], ["O", 0.1596, 0.7335, 0.7768], ["N", 0.5903, 0.7485, 0.3595], ["Ta", 0.7562, 0.2499, 0.5082], ["Ta", 0.2038, 0.0576, 0.718], ["Ta", 0.2786, 0.7362, 0.3825], ["Al", 0.2584, 0.9142, 0.9804], ["O", 0.9426, 0.9212, 0.7367], ["O", 0.4444, 0.6647, 0.1798], ["O", 0.385, 0.4021, 0.2267], ["Ta", 0.5763, 0.7468, 0.1317], ["O", 0.276, 0.913, 0.6672], ["Ta", 0.9154, 0.021, 0.6054], ["Ta", 0.8804, 0.5576, 0.5239], ["O", 0.7533, 0.1961, 0.9087], ["O", 0.3761, 0.8683, 0.3449], ["O", 0.6714, 0.2902, 0.3838], ["O", 0.5179, 0.9591, 0.52], ["O", 0.4722, 0.2848, 0.9104], ["O", 0.4036, 0.531, 0.0024], ["O", 0.4006, 0.9682, 0.9467], ["Ta", 0.2042, 0.5044, 0.5313], ["Ta", 0.3017, 0.2184, 0.4573], ["O", 0.2528, 0.3525, 0.5508], ["O", 0.266, 0.0774, 0.3675], ["O", 0.1606, 0.9445, 0.8604], ["Al", 0.7448, 0.5764, 0.2694], ["O", 0.0507, 0.352, 0.1897], ["O", 0.5771, 0.2603, 0.1729], ["O", 0.2297, 0.7021, 0.2296], ["O", 0.8593, 0.1323, 0.4545], ["Ta", 0.0258, 0.821, 0.8388], ["O", 0.79, 0.3276, 0.0845], ["O", 0.5656, 0.0908, 0.0019], ["O", 0.8819, 0.894, 0.2109], ["O", 0.4096, 0.7333, 0.7659], ["O", 0.6126, 0.6719, 0.6345], ["O", 0.7409, 0.5884, 0.4285], ["O", 0.6025, 0.8658, 0.766], ["Ta", 0.0133, 0.7767, 0.4589], ["O", 0.5252, 0.0631, 0.7883], ["O", 0.0823, 0.1719, 0.7937], ["Ta", 0.9058, 0.2192, 0.849], ["O", 0.4478, 0.2539, 0.4103], ["Ta", 0.1759, 0.264, 0.9146], ["O", 0.9445, 0.6759, 0.816], ["O", 0.2977, 0.1368, 0.6077], ["O", 0.8398, 0.3856, 0.5262], ["O", 0.9577, 0.6562, 0.3748], ["O", 0.8169, 0.5509, 0.6707], ["Ta", 0.2757, 0.7447, 0.6682], ["Ta", 0.5307, 0.3694, 0.2939], ["Ta", 0.8745, 0.9566, 0.044], ["Ta", 0.1627, 0.0016, 0.268], ["O", 0.9226, 0.5258, 0.9889], ["Ta", 0.2208, 0.3584, 0.1858], ["O", 0.1967, 0.5084, 0.1053], ["O", 0.9348, 0.0797, 0.9562], ["O", 0.6916, 0.9887, 0.359], ["O", 0.2779, 0.5692, 0.6576], ["O", 0.8688, 0.4999, 0.2318], ["Ta", 0.8488, 0.5458, 0.8378], ["O", 0.9262, 0.9253, 0.4562], ["Ta", 0.9243, 0.4143, 0.1088], ["O", 0.6395, 0.172, 0.6036]]}, "structure_after_r2scan": {"lattice_angstrom": [[11.448, -0.042, -0.005], [-0.042, 11.42, 0.249], [-0.005, 0.249, 11.064]], "sites_fractional": [["O", 0.2616, 0.7499, 0.9926], ["O", 0.2927, 0.1356, 0.8613], ["O", 0.1208, 0.9048, 0.3229], ["O", 0.0079, 0.1003, 0.2504], ["Ta", 0.4059, 0.4213, 0.9014], ["Ta", 0.5467, 0.9038, 0.343], ["N", 0.1795, 0.7523, 0.4888], ["Ta", 0.6073, 0.0087, 0.6487], ["O", 0.8756, 0.3794, 0.8078], ["O", 0.606, 0.5281, 0.2262], ["Ta", 0.6796, 0.2003, 0.056], ["O", 0.6904, 0.5815, 0.8709], ["O", 0.2051, 0.3285, 0.3869], ["O", 0.0874, 0.0733, 0.5933], ["O", 0.7369, 0.6975, 0.1601], ["Ta", 0.554, 0.6763, 0.8019], ["Ta", 0.288, 0.6308, 0.1049], ["Ta", 0.8436, 0.041, 0.2951], ["N", 0.2154, 0.2207, 0.1118], ["Ta", 0.5693, 0.9132, 0.9401], ["O", 0.4812, 0.5205, 0.7864], ["O", 0.2104, 0.9758, 0.1041], ["O", 0.2789, 0.5548, 0.3873], ["Al", 0.4441, 0.1213, 0.9086], ["O", 0.0453, 0.4902, 0.5137], ["O", 0.7612, 0.9705, 0.6294], ["O", 0.4097, 0.6991, 0.5055], ["O", 0.7345, 0.9165, 0.9719], ["N", 0.5453, 0.7408, 0.9749], ["N", 0.2475, 0.3838, 0.8822], ["O", 0.521, 0.4816, 0.4455], ["N", 0.7835, 0.1054, 0.1472], ["O", 0.5607, 0.882, 0.1585], ["Ta", 0.5644, 0.6311, 0.4836], ["N", 0.9865, 0.8343, 0.9971], ["O", 0.9587, 0.717, 0.5662], ["O", 0.0121, 0.2928, 0.9741], ["O", 0.8774, 0.172, 0.677], ["O", 0.1533, 0.7195, 0.7754], ["N", 0.5928, 0.7498, 0.3535], ["Ta", 0.759, 0.2575, 0.5107], ["Ta", 0.2027, 0.0518, 0.7201], ["Ta", 0.2936, 0.7338, 0.3652], ["Al", 0.2596, 0.9045, 0.9801], ["O", 0.9618, 0.9275, 0.7303], ["O", 0.4157, 0.6704, 0.2101], ["O", 0.3789, 0.3941, 0.2319], ["Ta", 0.5761, 0.7142, 0.1493], ["O", 0.2539, 0.9062, 0.658], ["Ta", 0.9239, 0.0295, 0.5982], ["Ta", 0.895, 0.5658, 0.5111], ["O", 0.7509, 0.1913, 0.8956], ["O", 0.3789, 0.8797, 0.3317], ["O", 0.6758, 0.3091, 0.3805], ["O", 0.528, 0.9503, 0.5165], ["O", 0.4804, 0.2754, 0.9243], ["O", 0.403, 0.5271, 0.0243], ["O", 0.4026, 0.9546, 0.9517], ["Ta", 0.2088, 0.4727, 0.5158], ["Ta", 0.3151, 0.2172, 0.4781], ["O", 0.2827, 0.3393, 0.59], ["O", 0.2597, 0.1094, 0.3607], ["O", 0.1636, 0.9408, 0.8588], ["Al", 0.7532, 0.5792, 0.2656], ["O", 0.0402, 0.3455, 0.2131], ["O", 0.5819, 0.2828, 0.1679], ["O", 0.1998, 0.7077, 0.2276], ["O", 0.8593, 0.142, 0.4466], ["Ta", 0.0268, 0.8111, 0.8367], ["O", 0.7851, 0.3395, 0.0598], ["O", 0.5631, 0.0811, 0.0169], ["O", 0.8857, 0.9027, 0.2195], ["O", 0.4034, 0.731, 0.7527], ["O", 0.6146, 0.6656, 0.6384], ["O", 0.7425, 0.5897, 0.4268], ["O", 0.6, 0.8534, 0.7765], ["Ta", 0.0202, 0.7913, 0.4219], ["O", 0.5348, 0.0537, 0.7978], ["O", 0.086, 0.1742, 0.7995], ["Ta", 0.9087, 0.2189, 0.846], ["O", 0.456, 0.2558, 0.4129], ["Ta", 0.1752, 0.2453, 0.9371], ["O", 0.9179, 0.6914, 0.8172], ["O", 0.3273, 0.1173, 0.6209], ["O", 0.8417, 0.3918, 0.5306], ["O", 0.9509, 0.665, 0.3519], ["O", 0.827, 0.5616, 0.664], ["Ta", 0.2666, 0.7364, 0.6555], ["Ta", 0.5303, 0.3804, 0.2928], ["Ta", 0.8793, 0.9457, 0.0447], ["Ta", 0.1599, 0.0456, 0.2418], ["O", 0.9352, 0.5276, 0.9857], ["Ta", 0.2064, 0.3533, 0.2101], ["O", 0.1867, 0.4979, 0.1162], ["O", 0.937, 0.0746, 0.9536], ["O", 0.6886, 0.9969, 0.3474], ["O", 0.2525, 0.5649, 0.6414], ["O", 0.8597, 0.4825, 0.2335], ["Ta", 0.8422, 0.544, 0.8349], ["O", 0.9277, 0.9337, 0.4548], ["Ta", 0.9242, 0.4077, 0.1047], ["O", 0.6388, 0.1696, 0.6015]]}, "run_times": ["r²SCAN and HSE06 on the channel's crystal in our DFT code (8 atoms): 8 s on 16 vCPUs (Intel Xeon).", "melt, quench and vibrations of the glass with PET-MAD, 6 runs (102 atoms): 1,990 to 2,367 s each on 4 vCPUs (AMD EPYC).", "r²SCAN relaxation of the glass in our DFT code, 6 runs (102 atoms): 331 to 698 s each on 16 vCPUs (Intel Xeon).", "levels of the glass in our DFT code, once with HSE06 and twice with dielectric-dependent PBE0, 6 runs (102 atoms): 320 to 874 s each on 16 vCPUs (Intel Xeon).", "melt and quench of the insulator on the channel with PET-MAD, 10 runs (278 atoms): 558 to 1,229 s each on 16 vCPUs (AMD EPYC, Intel Xeon).", "r²SCAN relaxation of the stack in our DFT code, 10 runs (374 atoms): 232 to 810 s each on 16 vCPUs (Intel Xeon)."]}